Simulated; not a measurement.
{"formula": "AgNbTe2", "space_group": "Cm", "property": "relaxed structure and formation energy", "method": {"name": "r²SCAN+rVV10", "program": "dft"}, "notes": ["A learned potential took the relaxation's first steps, and DFT finished it. No distortion of lower symmetry was looked for, except any that an order of spins or orbitals brings, so the crystal may be unstable against one.", "The values with spin–orbit coupling rest on a further run, with no atom moved. All the others leave it out.", "The hull is built from a list of measured and predicted phases of these elements, in the same method. Most of those were relaxed by a learned potential and then loosely by DFT, which in a few left the potential's cell as it was.", "In our tests the cohesive energies of 22 transition metals missed by 0.4 eV per atom on average, and a compound carries its elements' errors in proportion.", "The states at the Fermi level are averaged over about 0.1 eV.", "A label such as Ag1 counts that element's sites, in the structure's order.", "The formation energy is relative to fcc Ag, bcc Nb and trigonal Te.", "Our list of phases has no other structure of this formula, so none was compared.", "r²SCAN+rVV10 puts Cu's and Ag's filled d levels too high, so such a compound's gap is typically 0.6 to 1.1 eV too narrow, and can close."], "values": {"formation_energy_eV_per_atom": -0.317, "energy_above_hull_meV_per_atom": 93, "cohesive_energy_eV_per_atom": 4.05, "band_gap_eV": 0.0, "states_at_fermi_level_per_eV_per_atom": 0.23, "unenhanced_sommerfeld_coefficient_mJ_per_K2_per_mol_of_atoms": 0.53, "density_g_per_cm3": 7.72, "volume_Å3_per_atom": 24.51, "magnetic_order": "none", "formation_energy_with_spin_orbit_eV_per_atom": -0.31, "band_gap_with_spin_orbit_eV": 0.0, "states_at_fermi_level_with_spin_orbit_per_eV_per_atom": 0.23, "dimensions_of_bonding": 3, "is_polar": true, "nearest_neighbours_Å": {"Ag–Te": 2.7, "Nb–Te": 2.75}, "neighbours": {"Ag1": "4 Te (1 at 2.70, 1 at 2.77 and 2 at 3.28 Å) and 1 Ag at 2.82 Å [AgTe₄, with angles of 68, 77, 115 and 166°; 2 more Te at 3.93 Å]", "Ag2": "5 Te (1 at 2.80, 2 at 2.91 and 2 at 3.01 Å) and 1 Ag at 2.82 Å", "Nb1": "6 Te at 2.75 to 2.95 Å and 2 Nb at 3.04 Å [NbTe₆ octahedron, angles 74 to 113°]", "Nb2": "6 Te at 2.76 to 2.95 Å and 2 Nb at 3.04 Å [NbTe₆ octahedron, angles 75 to 114°]", "Te1": "2 Ag at 2.77 and 2.80 Å and 3 Nb (2 at 2.86 and 1 at 2.95 Å)", "Te2": "3 Nb (1 at 2.75 and 2 at 2.78 Å) and 2 Ag at 2.91 Å", "Te3": "3 Nb (1 at 2.76 and 2 at 2.84 Å) and 4 Ag (2 at 3.01 and 2 at 3.28 Å)", "Te4": "1 Ag at 2.70 Å and 3 Nb (2 at 2.90 and 1 at 2.95 Å)"}, "shortest_distances_of_other_pairs_Å": {"Ag–Nb": 3.71}, "lowest_mixture_of_other_formulas": [{"formula": "NbTe2", "space_group": "C2/m", "share_of_atoms": 0.75, "formation_energy_eV_per_atom": -0.547, "structure_is_from": "the Materials Project"}, {"formula": "Ag", "share_of_atoms": 0.25}], "energy_above_that_mixture_meV_per_atom": 93}, "structure": {"cell": {"a": 16.88, "b": 3.675, "c": 6.677, "beta": 108.75}, "sites": [["Ag", "2a", 0, 0, 0], ["Ag", "2a", 0.0146, 0, 0.5909], ["Nb", "2a", 0.2376, 0, 0.6185], ["Nb", "2a", 0.7506, 0, 0.2671], ["Te", "2a", 0.1571, 0, 0.9513], ["Te", "2a", 0.3732, 0, 0.4751], ["Te", "2a", 0.6115, 0, 0.3986], ["Te", "2a", 0.8343, 0, 0.9412]], "relaxed_in": "r²SCAN+rVV10", "before_relaxation": {"source": "a calculated one from the Alexandria database", "space_group": "Cm", "cell": {"a": 17.028, "b": 3.689, "c": 6.746, "beta": 107.92}, "sites": [["Ag", "2a", 0, 0, 0], ["Ag", "2a", 0.0174, 0, 0.5927], ["Nb", "2a", 0.2387, 0, 0.6196], ["Nb", "2a", 0.7517, 0, 0.2666], ["Te", "2a", 0.1591, 0, 0.9554], ["Te", "2a", 0.3733, 0, 0.4714], ["Te", "2a", 0.6139, 0, 0.4025], ["Te", "2a", 0.8336, 0, 0.9373]]}}, "notes_on_the_results": {"notes": ["Through its 4 Te, Ag1 shares edges with 1 Ag and 3 Nb, and corners with 5 Ag (Ag–Te–Ag 61 to 116°) and 6 Nb. Through its 5 Te, Ag2 shares a face with 1 Nb, edges with 3 Ag and 1 Nb, and corners with 3 Ag (Ag–Te–Ag 61 to 116°) and 10 Nb. Through its 6 Te, Nb1 shares a face with 1 Ag, edges with 1 Ag and 6 Nb, and corners with 9 Ag. Through its 6 Te, Nb2 shares edges with 3 Ag and 6 Nb, and corners with 7 Ag.", "No lower state came from starting with parallel spins.", "It has no gap, as the valence and conduction bands overlap, by at least 0.45 eV.", "With spin–orbit coupling it has no gap, as the valence and conduction bands overlap by at least 0.45 eV. Without it there is none, as they overlap by at least 0.45 eV. The two overlaps come from different k-points, so a change in them needn't all be the coupling's."], "on_the_method": {"known_error": "On compounds with a large volume per atom in our tests, it missed measured formation enthalpies by 0.06 eV per atom and volumes by 1.7% on average. Its competing phases and elements may have used any of our builds. Put on one zero, their energies agreed within 0.13 meV per atom in nine of ten, but about one magnetic run in fifty ended in another state."}}, "run_times": {"relaxation_and_ground_state": ["The learned potential PET-MAD, first guess at the structure, which DFT may not use (8 atoms): 15 s on 4 vCPUs (AMD EPYC).", "r²SCAN+rVV10 single point, 2 runs (8 atoms): 16 s (48 k-points, spin-polarised) and 24 s (200 k-points, light settings) on 4 vCPUs (Intel Xeon).", "r²SCAN+rVV10 single point, 3 runs (8 atoms): from 13 s (480 k-points) to 15 s (200 k-points, spin-polarised, light settings) on 16 vCPUs (Intel Xeon), summing to 42 s.", "r²SCAN+rVV10 relaxation, 2 runs (8 atoms, 6 steps): 21 s (200 k-points) and 63 s (480 k-points) on 16 vCPUs (Intel Xeon).", "r²SCAN+rVV10 single point with band energies, 2 runs (8 atoms, 240 k-points): 13 s (bands at 13 k-points) and 22 s (bands at 296 k-points) on 16 vCPUs.", "r²SCAN+rVV10 single point with density of states (8 atoms, 135 k-points, 1,080-point k-mesh for the density of states): 25 s on 16 vCPUs (Intel Xeon).", "r²SCAN+rVV10+SOC single point with density of states (8 atoms, 135 k-points, 1,080-point k-mesh for the density of states): 89 s on 16 vCPUs (AMD EPYC).", "r²SCAN+rVV10+SOC single point with band energies (8 atoms, 135 k-points, bands at 13 k-points): 20 s on 16 vCPUs (Intel Xeon).", "Together these used 82 vCPU-minutes."]}}